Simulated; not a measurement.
{"formula": "MgZnGa6", "space_group": "P4/mmm", "property": "Bader charges", "method": {"name": "r²SCAN, with Bader's analysis of the density", "program": "our DFT code", "known_error": "In our tests on over 100 crystals, our DFT code's and VASP's mean charges of an element differed by 0.01 e in the median, and by about 0.3 e at most, in perchlorates, where our DFT code's match a calculation with all the electrons."}, "notes": ["Sites are numbered by element in the order of the structure's list, and are given only where an element's atoms differ by 0.05 e or more.", "A Bader charge is not an oxidation state: in a salt it's usually smaller, and in an alloy it also counts how the atoms share the space.", "Our own script averages the atoms' charges, and gives any maximum of the density on a bond between two like atoms of a non-metal or metalloid to those atoms.", "Electrons between the atoms, as in an electride, count as an atom's unless the density has a maximum there."], "structure": {"cell": {"a": 4.051, "c": 9.06}, "sites": [["Mg", "1a", 0, 0, 0], ["Zn", "1b", 0, 0, 0.5], ["Ga", "2h", 0.5, 0.5, 0.1347], ["Ga", "4i", 0, 0.5, 0.3158]], "relaxed_in": "r²SCAN", "starting_structure": "a calculated one from the Alexandria database"}, "values": {"mean_charges_e": {"Mg": 1.49, "Zn": -0.06, "Ga": -0.24}, "charges_of_unlike_sites_e": {"Ga1": -0.7, "Ga2": -0.01}, "mean_basin_volumes_Å3": {"Mg": 8.8, "Zn": 15.9, "Ga": 20.7}}, "ground_state": {"method": "r²SCAN", "program": "our DFT code", "energy_above_hull_meV_per_atom": 76, "magnetic_order": "none"}, "notes_on_the_results": {"notes": ["The remaining notes are on the crystal's structure and ground state.", "The crystal's relaxation began in space group C2/m with 8 atoms in the primitive cell, and ended within 0.03 Å of the higher symmetry of space group P4/mmm."]}, "run_times": {"this_property": ["Our DFT code, r²SCAN single point with Bader charges (8 atoms, 588 k-points): 19 s on 16 vCPUs (Intel Xeon)."]}}